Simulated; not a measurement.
{"formula": "CdSO4·H2O", "space_group": "P2_1/c", "property": "point defect", "of": {"defect": "interstitial Li"}, "method": {"name": "r²SCAN supercell at one k-point, searched from several starting structures in PBEsol, corrected for its size, and set against HSE06's band edges", "program": "VASP 6.6.1, with our DFT code for the band edges and the permittivity, and pydefect 0.10.1 for the correction"}, "notes": ["Charges from +1 to −1 were calculated, in a supercell of 108 atoms whose images lie 10.6 Å apart. There, at one mean-value k-point, away from Γ, VASP relaxed seven defect structures with PBEsol, and then, with r²SCAN, the best at each charge that the defect held. A relaxation stops, often at its first step in the second functional, once it is predicted to gain under 4 meV more in the first or 8 meV in the second, and that gain is counted. One that runs out of steps may have up to 50 meV left. The size correction (after Kumagai and Oba) uses a static permittivity of 6.5 to 7.8 by axis.", "Only its likeliest places were calculated, so a lower one may have been missed. Only the nearest neighbours are listed, so longer bonds may be left out. HSE06 often makes so wide a gap too narrow, by a few tenths of an eV or, in the widest, by over 2 eV, so levels may lie further from one edge or both than is given, and one just inside the true gap may be missed. The edges' error also passes into the formation energies of charged states, and of those with a shallow or localised carrier.", "The remaining notes are on the crystal's structure and ground state.", "The gap in r²SCAN is typically 20 to 30% too narrow, by our tests."], "caution": "Some of these results are doubtful; see the notes after them.", "values": {"host_band_gap_eV": 5.62, "stable_charges": [1, 0], "further_charges_may_be_stable": true, "transition_levels": [{"charges": "+1/0", "above_valence_band_eV": 4.47, "below_conduction_band_eV": 1.15, "kind": "electron localised at the defect"}], "formation_energy_with_fermi_level_at_valence_band_top_eV": {"+1": -2.12, "0": 2.36, "-1": 8.34}, "formation_energy_with_fermi_level_in_mid_gap_eV": 0.7, "growth_for_these_energies": {"favours_the_defect": "most", "chemical_potentials_from_elements_at_0_K_eV": {"Li": -3.05}, "in_equilibrium_with": ["H₂ gas at 1000 K and 1 bar", "solid Li₂SO₄ from the Materials Project", "solid Cd₂(SO₄)(OH)₂ from the Materials Project"]}, "unpaired_electrons": {"+1": 0, "0": 1}, "capture_of_a_carrier": {"charge_before": 0, "captures": "hole", "zero_phonon_line_eV": 4.47, "relaxation_energy_eV": 1.9, "mean_phonon_energy_meV": 61, "huang_rhys_factor": null, "classical_barrier_to_nonradiative_capture_eV": 0.87, "emission_peak_if_radiative_eV": 2.57, "emission_width_at_300_K_eV": 0.88}}, "structure": {"cell": {"a": 7.646, "b": 7.438, "c": 8.168, "beta": 122.5}, "sites": [["Cd", "4e", 0.2162, 0.2389, 0.4547], ["H", "4e", 0.2071, 0.5199, 0.6908], ["H", "4e", 0.4267, 0.0696, 0.3003], ["S", "4e", 0.2562, 0.6185, 0.2425], ["O", "4e", 0.1135, 0.7356, 0.6148], ["O", "4e", 0.1328, -0.0001, 0.7885], ["O", "4e", 0.2771, 0.098, 0.235], ["O", "4e", 0.3302, 0.5142, 0.1349], ["O", "4e", 0.4351, 0.6979, 0.4161]], "relaxed_in": "r²SCAN", "starting_structure": "a calculated one from the Materials Project"}, "ground_state": {"method": "r²SCAN", "program": "our DFT code", "energy_above_hull_meV_per_atom": 0, "magnetic_order": "none"}, "notes_on_the_results": {"notes": ["Aligned by the mean electrostatic potential, HSE06's valence-band top lies 0.81 eV below r²SCAN's, and its conduction-band bottom 0.42 eV above r²SCAN's, whose gap is 4.39 eV with the supercell's settings. Unless it is said below, a deep level stays put while those edges move, so its depth changes by that edge's shift.", "At the level (+1/0) the electron is localised on a single Cd (one with 6 O neighbours). Its energy is taken from the orbital that it fills, in the distorted cell with that orbital empty, since r²SCAN would spread it out, and moves with the conduction-band bottom from r²SCAN to HSE06. It isn't known whether the defect can turn negative, since no starting structure put a second electron into the first one's distortion.", "At a charge of +1, it has 5 O at 1.97 to 2.38 Å and 1 H at 2.35 Å. At a charge of 0 the defect has the localised electron. 59% of its orbital is on one Cd, with 6% on one O nearby. The Cd's 6 bonds to O, of 2.23 to 2.38 Å, lengthen by between 0.08 and 0.60 Å. The Cd moves 0.27 Å relative to those neighbours. Farther out, one Li at 3.15 Å moves most, by 0.92 Å.", "At a charge of −1 it or the atoms near it can rearrange, but the best such structure that was found misses being stable by 0.36 eV where it comes nearest: it has 4 O at 1.89 to 2.06 Å, and one Cd atom has moved 1.2 Å away from it.", "From its element at 0 K, whatever else that would form, it costs 3.05 eV less.", "At a charge of 0 the defect can capture a hole from the valence-band top, which frees 4.47 eV. The atoms then move, by 6.4 amu^½ Å in mass-weighted distance, and give 1.90 eV to phonons, so the emission peaks at 2.57 eV. Of that relaxation, 0.41 eV is the correction for the cell's size, mostly for the ions' polarisation beyond it. The motion and its forces are only those within the cell. By the forces that set off that motion, the phonons' mean energy is 61 meV, and so the Huang–Rhys factor is 31. That makes the band 0.80 eV wide at half its height in the cold, and 0.88 eV at 300 K. The two states' parabolas cross 0.87 eV up, which is the classical barrier to capture without light. Any error in HSE06's gap passes into these energies. Stiff modes rule the phonons' mean energy, and far softer ones the atoms' motion, so that Huang–Rhys factor can't be trusted. The hole is taken from its band's edge, though by this method it first traps itself in this crystal, by 0.85 eV, which would lower the zero-phonon line by as much. In our tests in GaN, this method's emission peaks were 0.15 to 0.9 eV too low.", "By this method an electron also traps itself in the perfect crystal, by 0.25 eV, so no more than the rest of its depth binds it to the defect.", "H₂ and O₂ are taken as no richer than at 1000 K and 1 bar, and all else is at 0 K. With the Fermi level less than 2.12 eV above the valence-band top its energy is below zero, so it would form until it had pushed the Fermi level back."], "on_the_method": {"known_error": "This sort of defect wasn't checked systematically, but donors' levels deeper than 0.1 eV were 0.4 eV from measured ones on average, and anion vacancies' 0.6 eV; formation energies were 0.5 eV off for Schottky and Frenkel pairs, nearly all in halides, and a like calculation of neutral oxygen vacancies was 0.8 eV off."}}, "run_times": {"this_property": ["Our DFT code, r²SCAN single point (36 atoms, 3×3×3 k-mesh): 8 s on 4 vCPUs (AMD EPYC).", "Our DFT code, HSE06 single point (36 atoms, 20 k-points): 95 s on 16 vCPUs (AMD EPYC).", "Our DFT code, r²SCAN single point with band energies (36 atoms, 48 k-points, bands at 4 k-points): 8 s on 16 vCPUs (AMD EPYC).", "Our DFT code, r²SCAN DFPT Γ-point phonons, permittivity and Born charges with their ground state (36 atoms, 3×3×3 k-mesh, further k-points of its own for the field's response): 82 s on 16 vCPUs (AMD EPYC).", "pydefect, finite-size charge corrections, 14 runs: 2 to 4 s each on 4 vCPUs (Intel Xeon), summing to 32 s.", "Its runs, timed or not, include those on the perfect crystal, and any on an element, but not those behind its hull of competing phases."]}}